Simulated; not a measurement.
{"series": "on several surfaces: first SiH₃(NiPr₂) dissociates at its bond to NiPr₂; and in this step the fragment gives H to the face", "what_changes": "the surface", "about": "These values are gathered from the members' own records, and the series may have further members that aren't given here. A pair of members is compared in the methods that have both. The methods disagree on it if two put it in opposite orders, each by more than any stated margin, and it's otherwise too close to tell if one is within that margin. Signs are counted likewise. A percentage is null where the mean size is within the margin. Agreement between methods doesn't show that they're right.", "quantities": [{"quantity": "the barrier from the lowest earlier minimum on the surface to the saddle, in eV"}, {"quantity": "the largest rise on the whole way from the reactants to the products, any desorption included, in eV"}, {"quantity": "the reaction energy, in eV", "methods_and_checks": ["Plane-wave PAW DFT on slabs in the DFT code, with no zero-point terms. A learned potential proposed the structures, r²SCAN+rVV10 converged them, and any other method is a single point on those. This sort of step hasn't been checked against measurements. Where 17 of our saddles' energies from the gas were set against experiments, mostly for small molecules on silicon and metals, r²SCAN+rVV10 was off by 0.38 eV on average (70% of their mean size), and too low in 16. On the same structures the error was 0.30 eV (55%) in rev-vdW-DF2, 0.28 eV (51%) in RPBE. RPBE has no dispersion term, so can put a state that dispersion binds, as it does a large adsorbed molecule, far too high. The methods' agreement is therefore also counted without it."], "members": [{"member": "bare Ge(100), with buckled dimers (p(2×2))", "note": "Its own record lists a doubt.", "r²SCAN+rVV10": -0.18, "HSE06-D3(BJ)": -0.12, "rev-vdW-DF2": -0.01, "RPBE": 0.04}, {"member": "bare TiN(100)", "r²SCAN+rVV10": 0.43, "rev-vdW-DF2": 0.46, "RPBE": 0.72}, {"member": "bare anatase TiO₂(101)", "r²SCAN+rVV10": 0.1, "HSE06-D3(BJ)": 0.0, "rev-vdW-DF2": 0.26, "RPBE": 0.59, "ωB97M-V": -0.05}, {"member": "bare wurtzite ZnO(10-10)", "HSE06-D3(BJ)": -0.79, "rev-vdW-DF2": -0.47, "RPBE": -0.51}, {"member": "bare α-Al₂O₃(0001)", "r²SCAN+rVV10": -0.94, "HSE06-D3(BJ)": -0.97, "rev-vdW-DF2": -0.92, "RPBE": -0.61, "ωB97M-V": -0.98}]}]}